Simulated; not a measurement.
{"formula": "Na2PtC2", "space_group": "P-3m1", "property": "elastic stiffness", "method": {"name": "r²SCAN, from the stresses under strains of about 1% with the atoms relaxed, at 0 K", "program": "dft", "known_error": "In our tests of r²SCAN on semiconductors and insulators without moments, the bulk modulus was typically 6% from the measured one (167 crystals), and the shear modulus 4%, mostly too high (57)."}, "notes": ["The constants are the independent ones, in Voigt's notation, with x along a and y in the plane of a and b.", "The first three moduli are a polycrystal's, as Hill's means of Reuss's and Voigt's bounds, and they give the sound speeds and the Debye temperature. The hydrostatic bulk modulus is a single crystal's, in the limit of zero pressure. The minimum conductivity is Cahill's estimate of what vibrations alone would carry in the same solid fully disordered, at high temperature, and isn't the crystal's.", "An elastically stable crystal can still have unstable vibrations.", "The values leave out spin–orbit coupling.", "The remaining notes are on the crystal's structure and ground state.", "The ground state's two gaps alone don't show whether spin–orbit coupling has inverted the bands.", "In an intermetallic compound, boride, carbide or silicide of a transition metal, the gap in r²SCAN can be too wide as well as too narrow.", "With spin–orbit coupling a gap in r²SCAN is usually too narrow, unless the bands are inverted, so it needn't be nearer the real one than the gap without."], "caution": "Some of these results are doubtful; see the notes after them.", "structure": {"cell": {"a": 4.484, "c": 5.189}, "sites": [["Na", "2d", "1/3", "2/3", 0.272], ["Pt", "1a", 0, 0, 0], ["C", "2c", 0, 0, 0.3781]], "relaxed_in": "r²SCAN", "starting_structure": "a calculated one from the Materials Project"}, "values": {"bulk_modulus_GPa": 56.0, "shear_modulus_GPa": 25.7, "young_modulus_GPa": 66.8, "poisson_ratio": 0.3, "elastically_stable": true, "elastic_constants_GPa": {"C11": 51.1, "C12": 22.1, "C13": 15.4, "C33": 479, "C44": 9.1, "C14": -6.3}, "density_g_per_cm3": 4.87, "hydrostatic_bulk_modulus_GPa": 35.7, "bulk_modulus_bounds_GPa": [35.7, 76.3], "shear_modulus_bounds_GPa": [9.6, 41.8], "universal_anisotropy_index": 18, "bulk_over_shear_modulus": 2.18, "young_moduli_along_x_y_z_GPa": [31.7, 31.7, 472], "linear_compressibilities_along_x_y_z_per_TPa": [13.4, 13.4, 1.23], "longitudinal_sound_speed_km_per_s": 4.3, "transverse_sound_speed_km_per_s": 2.29, "mean_sound_speed_km_per_s": 2.56, "debye_temperature_K": 291, "minimum_lattice_thermal_conductivity_W_per_m_K": 0.72}, "ground_state": {"method": "r²SCAN", "program": "dft", "energy_above_hull_meV_per_atom": 0, "magnetic_order": "none"}, "notes_on_the_results": {"notes": ["The crystal is so anisotropic that its polycrystal's moduli are only a rough guide."]}, "run_times": {"this_property": ["r²SCAN relaxation in a fixed cell for the elastic constants, 4 runs (5 atoms, 648 k-points): from 10 s to 13 s (both of those: 4 steps) on 16 vCPUs (AMD EPYC), summing to 45 s."]}}